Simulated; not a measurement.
{"material": "amorphous Al₃₆Mg₂₉Hf₂₅Ti₁₀ oxide", "family": "amorphous high-κ oxides", "design": {"base": "Al", "second": "Mg", "second_percent": 29, "third": "Ti", "third_percent": 10, "fourth": "Hf", "fourth_percent": 25, "nitrogen": 0}, "nominal_atomic_percent": {"Al": 14.23, "Hf": 9.88, "Mg": 11.46, "O": 60.47, "Ti": 3.95}, "method": "One cell of this glass, which learned potentials quenched from the melt and DFT then relaxed. One cell's values scatter about the glass's. Springs kept the hot anions from pairing. So fast a quench leaves more disorder than a real glass has, and the composition may really crystallise or unmix. VASP then calculated the cells in r²SCAN+rVV10 at one k-point, without spin. A cell counts as relaxed if no force is over 0.15 eV/Å. A learned potential proposes how the ions follow a strain or a field, and directions in which it slides are pinned. That can leave one cell's modulus a fifth too high. The moduli are Voigt's averages, an upper bound. Neighbours are counted within 1.32 times the cation's usual distance to its three nearest anions, and their means are over the cations. The mean bond length averages each kind of bond's median. The formation energy is from the elements' crystals and molecules, whose runs had their own cutoff and k-meshes, with no correction. The electrons' responses are plain r²SCAN's. The spectrum is of independent electrons on a finer mesh, with the empty bands raised by HSE06's shift. Tauc's line is fitted where α is 30,000 to 200,000 per cm, and no gap is given where it ends well below the cells' lowest transitions. The index is at 633 nm, from ε∞ in a finite field, with that spectrum's dispersion.", "check_against_measurements": {"summary": "Against measurements on dense films and bulk glasses of oxides and oxynitrides, this method's mean error, and its root-mean-square error in a change, were: density 1% low and 5% (45 cases); Young's modulus 18% low and 21% (29 cases); index 1% high and 3% (34 cases); dielectric constant κ 3% low and 37% (76 cases); Tauc gap 13% low and 23% (31 cases, and 1 with no value). Over amorphous materials of all sorts, they were 1% high and 2% for 50 bond lengths, and 1% high and 13% for 53 coordination numbers. No formation energy or thermal conductivity was compared.", "properties": {"density": {"bar": "met", "least_change_taken_as_resolved": "12%"}, "Young's modulus": {"bar": "missed, with an error in a change of 21% (23% among films), against a bar of 11% and 64% for predicting no change", "least_change_taken_as_resolved": "26%"}, "refractive index": {"bar": "missed, with an error in a change of 4.1% among films, against a bar of 3.5% and 19% for predicting no change", "least_change_taken_as_resolved": "7%"}, "dielectric constant κ": {"bar": "missed, with an error in a change of 37% (45% among films), against a bar of 15% and 90% for predicting no change", "least_change_taken_as_resolved": "57%"}, "Tauc gap": {"bar": "missed, with an error in a change of 23%, against a bar of 9% and 39% for predicting no change", "least_change_taken_as_resolved": "26%"}, "mean bond length": {"bar": "missed, with an error in a change of 2.7% among films, against a bar of 2% and 22% for predicting no change", "least_change_taken_as_resolved": "4%"}, "mean coordination number": {"bar": "missed, with an error in a change of 13% (15% among films), against a bar of 10% and 69% for predicting no change", "least_change_taken_as_resolved": "17%"}}}, "atoms_in_the_cell": {"Al": 14, "Hf": 9, "Mg": 11, "O": 58, "Ti": 4}, "density_g_per_cm3": 5.138, "youngs_modulus_gpa": 133.286, "mean_coordination": 5.158, "mean_bond_length_angstrom": 1.969, "formation_energy_ev_per_atom": -3.314, "static_dielectric_constant": 12.991, "refractive_index": 1.88, "tauc_gap_ev": 4.382, "bulk_modulus_gpa": 106.563, "shear_modulus_gpa": 51.6, "electronic_dielectric_constant": 3.441, "hse06_gap_between_levels_at_gamma_ev": 4.443, "failures": [], "structure_from_the_learned_potential": {"cubic_cell_side_angstrom": 10.299, "positions_angstrom": {"Al": [[8.641, 8.426, 5.271], [5.239, 9.745, 3.322], [8.959, 1.296, 10.121], [0.552, 2.102, 1.984], [6.489, 10.136, 0.526], [2.524, 4.596, 2.082], [7.714, 6.06, 6.87], [1.892, 9.692, 2.847], [6.157, 6.298, 4.545], [6.155, 1.438, 8.66], [6.459, 0.581, 5.63], [7.883, 3.426, 5.008], [9.842, 7.639, 2.652], [0.09, 3.877, 6.887]], "Hf": [[5.592, 2.768, 2.798], [4.019, 9.547, 6.733], [8.718, 9.609, 7.872], [6.426, 4.601, 9.761], [0.561, 6.498, 7.552], [0.341, 1.493, 5.163], [2.88, 4.078, 8.941], [3.064, 4.326, 5.196], [3.086, 6.888, 10.213]], "Mg": [[5.657, 3.384, 6.518], [3.575, 1.49, 0.865], [4.359, 6.188, 7.215], [7.951, 4.783, 2.088], [0.327, 4.908, 3.983], [3.376, 1.389, 4.227], [8.354, 0.212, 2.898], [1.384, 1.151, 8.497], [8.665, 6.757, 10.129], [0.116, 4.451, 0.046], [1.152, 9.05, 6.004]], "O": [[5.293, 7.826, 3.82], [10.111, 7.499, 5.843], [7.954, 1.187, 8.652], [8.451, 4.814, 0.066], [4.464, 5.94, 5.165], [4.985, 8.031, 7.573], [10.112, 0.088, 9.457], [4.68, 3.049, 4.675], [9.198, 5.19, 7.277], [2.364, 5.537, 3.642], [2.911, 8.1, 5.525], [3.808, 4.176, 7.1], [9.792, 10.16, 6.083], [5.322, 0.936, 10.142], [1.822, 0.85, 1.812], [1.727, 0.117, 4.487], [4.67, 0.033, 5.019], [1.233, 8.061, 2.993], [7.907, 0.713, 1.078], [8.177, 7.525, 8.157], [2.602, 6.513, 8.216], [6.741, 6.664, 0.281], [9.456, 5.943, 2.791], [0.34, 8.532, 8.032], [7.453, 7.111, 5.45], [1.267, 5.046, 6.029], [9.853, 1.409, 3.278], [7.056, 9.272, 9.364], [6.056, 3.164, 8.451], [6.269, 3.598, 1.11], [0.963, 3.756, 2.388], [2.726, 2.226, 9.5], [2.096, 5.071, 0.425], [8.876, 8.767, 3.591], [4.601, 1.027, 2.557], [6.126, 9.059, 1.845], [7.465, 9.522, 6.27], [2.1, 8.636, 0.229], [6.459, 5.911, 2.818], [6.723, 0.46, 3.859], [10.07, 2.469, 0.428], [9.473, 8.244, 0.979], [6.313, 5.903, 7.991], [4.429, 5.227, 9.682], [0.27, 6.661, 9.624], [0.931, 4.358, 8.471], [3.527, 9.056, 2.929], [2.337, 10.221, 7.321], [5.418, 0.69, 7.258], [6.912, 4.788, 5.657], [3.764, 3.392, 2.077], [2.015, 2.674, 4.813], [3.852, 6.549, 1.883], [7.494, 3.331, 3.339], [0.423, 2.173, 7.12], [4.773, 7.966, 10.187], [7.153, 2.162, 5.94], [9.634, 3.493, 5.193]], "Ti": [[3.329, 7.382, 3.883], [5.592, 7.228, 1.778], [6.193, 7.697, 8.94], [0.443, 8.574, 9.957]]}}, "structure_relaxed_by_dft": {"cubic_cell_side_angstrom": 10.29, "positions_angstrom": {"Al": [[8.649, 8.446, 5.271], [5.232, 9.723, 3.316], [8.946, 1.308, 10.112], [0.554, 2.107, 1.989], [6.485, 10.123, 0.524], [2.531, 4.597, 2.082], [7.709, 6.066, 6.86], [1.89, 9.677, 2.838], [6.168, 6.295, 4.534], [6.139, 1.445, 8.645], [6.44, 0.583, 5.625], [7.88, 3.428, 5.004], [9.831, 7.631, 2.652], [0.088, 3.869, 6.884]], "Hf": [[5.599, 2.748, 2.798], [4.0, 9.546, 6.727], [8.702, 9.605, 7.872], [6.421, 4.597, 9.756], [0.564, 6.489, 7.537], [0.34, 1.484, 5.167], [2.89, 4.087, 8.934], [3.065, 4.316, 5.191], [3.073, 6.884, 10.211]], "Mg": [[5.65, 3.386, 6.506], [3.578, 1.49, 0.858], [4.351, 6.206, 7.187], [7.951, 4.768, 2.082], [0.333, 4.908, 3.987], [3.374, 1.383, 4.217], [8.346, 0.222, 2.898], [1.373, 1.159, 8.506], [8.66, 6.752, 10.123], [0.116, 4.45, 0.022], [1.156, 9.041, 5.994]], "O": [[5.295, 7.819, 3.808], [10.11, 7.487, 5.836], [7.935, 1.188, 8.647], [8.447, 4.811, 0.061], [4.468, 5.941, 5.144], [4.977, 8.042, 7.571], [10.091, 0.097, 9.449], [4.682, 3.041, 4.674], [9.189, 5.19, 7.273], [2.362, 5.535, 3.644], [2.909, 8.087, 5.532], [3.81, 4.189, 7.09], [9.767, 10.118, 6.053], [5.314, 0.923, 10.122], [1.818, 0.848, 1.81], [1.726, 0.107, 4.478], [4.662, 0.024, 5.011], [1.235, 8.044, 2.986], [7.898, 0.716, 1.08], [8.167, 7.516, 8.149], [2.612, 6.497, 8.218], [6.738, 6.651, 0.275], [9.449, 5.933, 2.786], [0.335, 8.529, 8.031], [7.455, 7.123, 5.442], [1.271, 5.033, 6.019], [9.844, 1.415, 3.281], [7.071, 9.252, 9.372], [6.033, 3.168, 8.437], [6.267, 3.563, 1.092], [0.983, 3.746, 2.411], [2.724, 2.235, 9.497], [2.086, 5.066, 0.426], [8.868, 8.766, 3.582], [4.597, 1.011, 2.544], [6.113, 9.043, 1.836], [7.445, 9.524, 6.28], [2.101, 8.638, 0.225], [6.451, 5.889, 2.806], [6.711, 0.467, 3.85], [10.066, 2.476, 0.43], [9.46, 8.231, 0.981], [6.298, 5.905, 7.975], [4.43, 5.222, 9.693], [0.275, 6.656, 9.617], [0.939, 4.361, 8.452], [3.524, 9.038, 2.933], [2.318, 10.228, 7.314], [5.395, 0.702, 7.246], [6.907, 4.795, 5.642], [3.776, 3.393, 2.087], [2.021, 2.653, 4.842], [3.841, 6.526, 1.883], [7.496, 3.325, 3.335], [0.389, 2.157, 7.13], [4.768, 7.943, 10.182], [7.145, 2.163, 5.931], [9.631, 3.488, 5.192]], "Ti": [[3.321, 7.368, 3.883], [5.58, 7.213, 1.77], [6.191, 7.685, 8.929], [0.439, 8.57, 9.949]]}}, "run_times": ["melt and quench on the learned potential PET-MAD-S 1.6 (with VASP's single points, to correct its pressure), 6 runs (96 to 101 atoms): 5,553 to 8,705 s each on 4 vCPUs (AMD EPYC).", "r²SCAN+rVV10 relaxation in VASP, 6 runs (96 to 101 atoms): 369 to 805 s each on 16 vCPUs (AMD EPYC).", "r²SCAN response to a field in VASP, 4 runs (96 to 101 atoms): 717 to 1,327 s each on 16 vCPUs (AMD EPYC, Intel Xeon).", "r²SCAN+rVV10 force constants in VASP, 4 runs (96 to 101 atoms): 701 to 838 s each on 16 vCPUs (AMD EPYC).", "r²SCAN+rVV10 elastic constants in VASP, 6 runs (96 to 101 atoms): 942 to 1,488 s each on 16 vCPUs (AMD EPYC).", "HSE06 levels in VASP, 4 runs (96 to 101 atoms): 104 to 256 s each on 16 vCPUs (AMD EPYC, Intel Xeon).", "r²SCAN optical spectrum in VASP, 4 runs (96 to 101 atoms): 516 to 797 s each on 16 vCPUs (AMD EPYC, Intel Xeon)."]}